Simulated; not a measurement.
{"formula": "ZrSn2", "space_group": "Fddd", "property": "optical response and colour of a metal", "method": {"name": "r²SCAN", "program": "dft", "known_error": "In our tests on 21 metals, its reflectance near 633 nm missed the measured one by 4 percentage points in the median, but by 19 to 28 in copper, TiN and AuAl₂, and in an earlier test by 38 in VN."}, "notes": ["The spectrum is that of independent particles, without local fields or spin–orbit coupling. The free electrons' damping isn't calculated, but taken as 0.1 eV. The transitions between bands are smeared by 0.1 eV, and their lifetimes, which would smooth peaks and dips, are left out.", "A reflectance is a flat surface's at normal incidence, and the colour is that of its mirror reflection in daylight. They and ε are means over polarisations. The film is free-standing and has that mean ε, and the sunlight is AM1.5G. The sphere is far smaller than the wavelength, and a value for a range is a mean over photon energy.", "The lowest plasmon is taken as the first energy at which ε₁ rises through zero with an ε₂ under 2, or under 5 if that zero is sharp. The strongest peak of energy loss can lie far higher. Over 8 eV ε₁ often grazes zero, so the plasmon can be many eV wide, and another zero could have counted. Its energy hasn't been tested against measurement."], "caution": "The crystal's structure or ground state is in some doubt; see the notes after the results.", "values": {"unscreened_plasma_energy_of_free_electrons_eV": 4.7, "least_unscreened_plasma_energy_over_polarisations_eV": 4.53, "polarisation_of_plasmon_and_onset": "none, as they are those of the mean ε", "lowest_plasmon_eV": 15.48, "interband_onset_eV": null, "reflectance_percent": {"450 nm": 55, "550 nm": 53, "633 nm": 53, "650 nm": 53}, "permittivity_at_633_nm": {"ε1": 5.2, "ε2": 22}, "interband_ε2": {"0.5 eV": 31, "0.75 eV": 40, "1 eV": 27, "1.25 eV": 26, "1.5 eV": 27, "2 eV": 22, "3 eV": 20, "5 eV": 14}, "colour_CIELAB": {"L*": 78, "a*": 0, "b*": -2, "C*": 2}, "sunlight_absorbed_by_an_opaque_piece_percent": 43, "daylight_through_a_10_nm_film_percent": 20, "width_of_hyperbolic_range_eV": 0.0, "absorption_of_a_small_sphere_in_water_um2_per_um3": {"400 to 700 nm": 11, "700 to 1350 nm": 5.0}, "mean_interband_ε2_from_800_to_2500_nm": 30}, "structure": {"origin_choice": 2, "cell": {"a": 5.686, "b": 9.666, "c": 9.954}, "sites": [["Zr", "8a", 0.125, 0.125, 0.125], ["Sn", "16f", 0.125, 0.456, 0.125]], "relaxed_in": "r²SCAN", "starting_structure": "a calculated one from the Materials Project"}, "ground_state": {"method": "r²SCAN", "program": "dft", "energy_above_hull_meV_per_atom": 0, "magnetic_order": "none"}, "notes_on_the_results": {"notes": ["The free electrons' plasma energy is 4.70 eV (4.9 along a, 4.7 along b and 4.5 along c). The mean ε₁ first rises through zero at 1.07 eV, but with an ε₂ of 27 that is too damped to count as a plasmon. The lowest zero that is sharp, or has little loss, is the plasmon at 15.48 eV.", "Up to 8 eV, the mean ε₂ of the transitions between bands has a local peak of 41 at 0.7 eV. It is already over 1 at 0.3 eV, the lowest energy that is looked at, so no onset is given. A clear window, in which it stays under 1 just above the plasmon, is looked for only where the plasmon lies under 5 eV.", "At 633 nm, by axis, ε is 5.5 + 21i along a, −0.23 + 26i along b and 10 + 20i along c. Depending on the polarisation, it reflects 51% along a, 58% along b and 49% along c, a contrast of 9 points.", "The absorption of a small sphere of it in water has no strong, clear peak between 0.5 and 5 eV, but rises to 36 μm² per μm³ by 5 eV. The sphere's plasmon needs ε₁ near −3.5 and a small ε₂.", "From 3.56 eV to 5.02 eV, ε₁ is negative for one polarisation and positive for another, and that is the widest of several such stretches. But to count as hyperbolic it has to be larger in size than ε₂ in both, and no such range is 0.05 eV wide. Within that stretch it comes nearest at 4.52 eV, where ε is 1.1 + 14i along a, 3.1 + 12i along b and −11 + 15i along c.", "The remaining notes are on the crystal's structure and ground state.", "Learned potentials relaxed some other structures of this formula and put them higher, and DFT didn't calculate them, so one may still be lower."]}, "run_times": {"this_property": ["r²SCAN single point with independent-particle optics (6 atoms, 8×8×8 k-mesh, 49 empty bands): 7.0 min on 4 vCPUs (Intel Xeon)."]}}